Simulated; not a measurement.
{"formula": "CdTe", "space_group": "P6_422", "property": "orbital make-up of the electronic states", "method": {"name": "r²SCAN+rVV10, with Löwdin's projections of the states", "program": "our DFT code", "known_error": "In our tests on 61 crystals, our DFT code and VASP agreed within 0.05 eV on a centre and 1 point on a share nine times in ten, but another choice of orbitals often changes a share by 10 to 60% of itself, and typically moves a centre by 0.1 eV, or by 0.3 for an early metal's d and 0.7 for a metal's p."}, "notes": ["Our DFT code projects the states on free atoms' orbitals, made orthogonal by Löwdin's method, and our own script averages over energy, so counts and shares are approximate.", "A shell's centre is the mean energy of the middle 80% of its filled states, over all its element's atoms, and its marks are the means around their 10% and 90% points. Its count includes its share of the bonds, so a formally empty shell has one too.", "In our tests against measurement (in arXiv:1505.05245 and arXiv:2007.11150), r²SCAN put the d states of Zn and Cd 1.6 to 3.2 eV too high.", "Energies are from the valence-band top, and states are counted down to −17 eV. A shell may have gaps between its marks, so its centre is a mean and needn't be a level. Weight in a distant band can pull a mark far out, and the centre too.", "The shares of the highest filled and the lowest empty state are means over any states that are degenerate with them. Those within 0.3 eV can differ, since a flatter band nearby can outweigh that state.", "These states are calculated without spin–orbit coupling, which would split Te 5p.", "The remaining notes are on the crystal's structure and ground state.", "A real form can lie above another if it is made at high pressure or temperature. DFT can also misrank two forms, as r²SCAN puts rutile above anatase, and hcp Co above bcc.", "Without spin–orbit coupling, a narrow gap in r²SCAN+rVV10 of a compound of Sb, Te, Hg or Tl can be too wide as well as too narrow."], "caution": "Some of these results are doubtful; see the notes after them.", "structure": {"cell": {"a": 4.526, "c": 10.426}, "sites": [["Cd", "3c", 0.5, 0, 0], ["Te", "3d", 0.5, 0, 0.5]], "relaxed_in": "r²SCAN+rVV10", "starting_structure": "a calculated one from the Materials Project"}, "values": {"filled_shells": {"Cd 4d": {"electrons_per_atom": 10.0, "centre_eV": -8.66, "lower_mark_eV": -8.9, "upper_mark_eV": -8.3}, "Te 5s": {"electrons_per_atom": 1.9, "centre_eV": -10.99, "lower_mark_eV": -11.5, "upper_mark_eV": -7.4}, "Te 5p": {"electrons_per_atom": 5.0, "centre_eV": -2.25, "lower_mark_eV": -4.8, "upper_mark_eV": -0.8}}, "shares_within_0.3_eV_of_the_valence_band_top_percent": {"Te 5p": 91, "Cd 4d": 4, "the rest": 5}, "shares_within_0.3_eV_of_the_conduction_band_bottom_percent": {"Te 5s": 27, "Te 5p": 9, "the rest": 64}, "shares_of_the_highest_filled_state_percent": {"Te 5p": 92, "Cd 4d": 5, "the rest": 3}, "shares_of_the_lowest_empty_state_percent": {"Te 5s": 31, "the rest": 69}}, "ground_state": {"method": "r²SCAN+rVV10", "program": "our DFT code", "energy_above_hull_meV_per_atom": 72, "magnetic_order": "none"}, "notes_on_the_results": {"notes": ["At the conduction-band bottom the band is so light that few k-points lie near it, so the shares within 0.3 eV of it may be off by 10 points.", "The rest of the states lies in shells that aren't named, such as most elements' outer s, or in no orbital, as between the atoms. At the conduction-band bottom it is so large that the named shells are a poor description. Most metals' empty p shells aren't projected on, so their neighbours' counts and shares take in part of that weight.", "The remaining notes are on the crystal's structure and ground state.", "The crystal's relaxation began in space group P3_121 with 6 atoms in the primitive cell, and ended within 0.03 Å of the higher symmetry of space group P6_422.", "The crystal lies 72 meV per atom above another structure of this formula, a measured one (COD 9008840) in space group F-43m."]}, "run_times": {"this_property": ["Our DFT code, r²SCAN+rVV10 single point with density of states (6 atoms, 192 k-points, 1,176-point k-mesh for the density of states): 13 s on 16 vCPUs (AMD EPYC)."]}}